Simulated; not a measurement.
{"formula": "BaNbF6", "space_group": "R-3m", "property": "magnetic ground state among collinear orders", "method": {"name": "r²SCAN", "program": "dft", "known_error": "On insulators without a U in our tests, it told rightly whether a magnet has a net moment or is an antiferromagnet in 124 of 135, missed measured ordered moments by 0.4 μB on average, and gave an order to 9 of 22 that really have none. Its competing phases and elements may have used any of our builds. Put on one zero, their energies agreed within 0.13 meV per atom in nine of ten, but about one magnetic run in fifty ended in another state."}, "notes": ["The moments are spins alone, and a site's is that within a sphere whose radius is about 0.4 of its atom's shortest bond. That holds only a third to three quarters of a 4d or 5d ion's spin."], "caution": "Some of these results are doubtful; see the notes after them.", "values": {"magnetic_order": "ferromagnetic", "kind_of_order_is_decided_in_this_method": false, "net_moment_μB_per_formula_unit": 1.0, "magnetisation_T": 0.061, "site_moments_μB": {"Nb": 0.49}, "list_of_orders_from_another_structure_or_filling": [{"order": "parallel spins", "energy_meV_per_magnetic_atom": 0}, {"order": "spins opposed in all of the Nb–Nb pairs at 6.35 Å", "energy_meV_per_magnetic_atom": 0.1}, {"order": "spins opposed in 1/3 of the Nb–Nb pairs at 6.35 Å", "energy_meV_per_magnetic_atom": 0.1}, {"order": "spins opposed in 2/3 of the Nb–Nb pairs at 6.35 Å", "energy_meV_per_magnetic_atom": 0.1}]}, "structure": {"cell": {"a": 6.6, "c": 15.226}, "sites": [["Ba", "3a", 0, 0, 0], ["Nb", "3b", 0, 0, 0.5], ["F", "18h", 0.1464, 0.8536, 0.57]], "relaxed_in": "r²SCAN", "starting_structure": "a calculated one from the Alexandria database"}, "ground_state": {"method": "r²SCAN", "program": "dft", "energy_above_hull_meV_per_atom": 94}, "notes_on_the_results": {"notes": ["By their coarse meshes of k-points, the list's energies can be several meV off.", "The runs in the list of orders had another structure, spin state or filling of the orbitals than the ground state, so their energies don't measure the coupling of its spins.", "The lowest orders that were compared lie within 1 meV per magnetic atom of each other, so in this method the crystal would order only below about 10 K, if at all, unless other pairs of spins couple more strongly.", "The crystal's relaxation began in space group Fm-3m with 8 atoms in the primitive cell, and didn't keep that symmetry.", "Another structure of this formula, one from OQMD in space group C2/m, lies 54 meV per atom below the crystal.", "The magnetic order is undecided, since the lowest states are too close to rank with confidence. One of them has opposed spins and no net moment, and the values are for another.", "This is the lowest state found from 13 collinear starts. The list's distances and energies, per Nb, are from rougher runs with fewer k-points, on one structure close to the final one. With the two compared states relaxed and with the full k-points, the best other state lies 0.1 meV per Nb higher. The gap depends on the order: in r²SCAN and on the same k-points, another state, with opposed spins and no net moment, has a gap that is 0.06 eV wider.", "The starting structure's symmetry leaves electrons in a partly filled degenerate level, so strains that split it were tried too, and led to this state.", "Parallel spins gain 250 meV per Nb on leaving the crystal's symmetry, under which the electrons share a degenerate level's orbitals equally. That comes from filling some of those orbitals rather than others, together with the distortion, and mostly from the filling if the atoms hardly move.", "Without a U, the gap in r²SCAN of a compound with moments on an open d shell can be several times too narrow."]}}